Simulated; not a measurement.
{"formula": "Ti3MnCo2", "space_group": "P4/mmm", "property": "magnetocrystalline anisotropy and orbital moments", "method": {"name": "r²SCAN with spin–orbit coupling, in the projected form, by second variation, summed by tetrahedra", "program": "dft", "known_error": "On 20 ferromagnetic metals in our tests, given their measured structures and orders, it had the measured easy direction for 16 and the anisotropy constant within a factor of two for 10, but another order can reverse its sign. r²SCAN has no unique form for spins that can tilt. On 60 random magnets with small cells, in the DFT code but with smearing, older PAW data and coarser k-meshes, the spin–orbit part in its multicollinear form, which we trust less, differed from the projected form's by a median of 21%, and had the other sign for 6. In the projected form, second variation came within 10% of self-consistent runs for 56 of the 58 of those that had both."}, "notes": ["The anisotropy is for 0 K, and includes the dipolar energy. We haven't tested the orbital moments against measurements.", "An element's sites are numbered as they come in the structure.", "The remaining notes are on the crystal's structure and ground state.", "r²SCAN puts the magnetic metals Cr, Fe and Co too low in energy beside many of their compounds, so one that has been made can seem unstable, most of all where that element is among its competing phases.", "r²SCAN can give a metal moments that are too large, or that the real one lacks, and can choose the wrong order."], "caution": "Some of these results are doubtful; see the notes after them.", "structure": {"cell": {"a": 2.973, "c": 8.926}, "sites": [["Ti", "1a", 0, 0, 0], ["Ti", "2g", 0, 0, 0.3395], ["Mn", "1d", 0.5, 0.5, 0.5], ["Co", "2h", 0.5, 0.5, 0.1646]], "relaxed_in": "r²SCAN", "starting_structure": "a calculated one from the Open Quantum Materials Database"}, "values": {"anisotropy_constant_MJ_per_m3": -0.011, "anisotropy_energy_meV_per_magnetic_atom": -0.0027, "easy_plane_at_right_angles_to": "c", "direction_is_clear_of_the_k_point_error": false, "spin_magnetisation_T": 0.17, "orbital_moments_μB": {"spins along c": {"Ti1": -0.014, "Ti2": -0.007, "Co": 0.04}, "spins along a": {"Ti1": -0.014, "Ti2": -0.008, "Co": 0.04}}}, "ground_state": {"method": "r²SCAN", "program": "dft", "energy_above_hull_meV_per_atom": 2, "magnetic_order": "ferromagnetic"}, "notes_on_the_results": {"notes": ["Spin–orbit coupling is added to the collinear state by second variation. In r²SCAN the spin moments within atomic spheres are Ti1 −0.37, Ti2 −0.23, Mn 0.15, Co 1.27 μB. The magnetic atoms are taken to be those of Co.", "The spins come out lying in the plane at right angles to c. Along c they cost 0.0027 meV per magnetic atom more, so K = −0.0108 MJ/m³, to within about 0.0077 from the k-points and how they are summed. K is too near its error, so which direction is easier isn't settled.", "In meV per magnetic atom, the energy along a less that along c is made of +0.0001 from spin–orbit coupling in second variation with smearing, +0.0007 from removing the smearing and −0.0035 from the dipolar fields between the atoms (without a sample's shape). Half the change in each element's spin–orbit energy is Ti +0.0016, Mn −0.0008, Co −0.0008. That splits what two elements cause together equally between them, and would add up to the first part if second order were exact. The shares leave out what removing the smearing adds, so they are at best a rough guide to which element causes the anisotropy.", "Orbital moments are means over a site's atoms, projected on orthogonalised (Löwdin) atomic orbitals, in second variation, and positive where parallel to the atom's spin.", "The anisotropy field 2|K|/M would be 0.160 T, but no field, magnetic hardness or energy product is given as a value, since K's sign isn't settled.", "The elements' parts nearly cancel, so second variation may be far off a self-consistent result.", "The dipolar part is summed over the spin density of the run without spin–orbit coupling. It leaves out each atom's field on itself, taking an atom to be all the points that lie nearest to it. With touching spheres as the atoms, it would be −0.0031 meV per magnetic atom, in place of −0.0035.", "In its projected form, r²SCAN sees the spin density only along the direction that is being tested, so a tilt of the spins away from that direction has no exchange field.", "By the DFT code's own check, second variation's spin–orbit part may be off even in sign, through terms of higher order in the coupling or too coarse a k-mesh.", "The finest k-mesh has 3,888 points. The directions' energies are summed on it by tetrahedra, which have no smearing but converge more slowly with the k-mesh. The density, the spin and orbital moments and the elements' shares have a Gaussian smearing of 0.1 eV. The PAW data and the cutoff, of 561 eV, are the defaults of the DFT code."]}, "run_times": {"this_property": ["r²SCAN single point (6 atoms, 486 k-points, spin-polarised): 13 s on 4 vCPUs (Intel Xeon).", "NumPy and SciPy, dipolar sum over the spin density: 3 s on 4 vCPUs (Intel Xeon).", "r²SCAN single point with force-theorem magnetic anisotropy, continued from the converged state (6 atoms, 486 k-points, 3,888-point k-mesh for the non-self-consistent bands, spin-polarised): 97 s on 4 vCPUs (Intel Xeon).", "Together these used 7.5 vCPU-minutes."]}}